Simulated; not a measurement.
{"guest": "Zr", "face": "Al(111)", "about": "Zr in place of Al, from the face inwards. That bears on whether it gathers at the face of a growing film of Al, or is buried in it.", "method": "Plane-wave PAW DFT in VASP 6.6.1, with its usual datasets at 450 eV. rev-vdW-DF2 made the structures, from the proposals of the learned potential PET-MAD. RPBE, BEEF-vdW and r²SCAN+rVV10 are single points on those, with all lengths scaled to each one's own lattice. The face is an ideal one, in a small cell with no other defect, and energies are electronic unless they say otherwise. The slab is Al42, 11.7 Å thick with its lowest 14 atoms held, in a cell of 0.49 nm² by 25.2 Å. Its k-mesh is 3×3 for structures and 7×7 for energies, which are extrapolated from a Gaussian smearing of 0.2 eV, and have a dipole correction. The slab's runs have no spin, and each state was tested for a magnet from one start in rev-vdW-DF2. Against rev-vdW-DF2's, lengths are +0.6% in RPBE, -0.4% in BEEF-vdW, -1.3% in r²SCAN+rVV10. The guest is counted from solid Zr, and the atom that it replaces from solid Al.", "search": "One Al atom was replaced in each of 3 of its planes. At each site, PET-MAD relaxed 32 starts up to 1.5 Å off the site, and DFT the lowest one or two that stayed within 2.4 Å of it and left the other atoms on theirs. Any structure in which whole planes of the film had slid was set aside, even if lower, since these values are for the unfaulted film. The guest may be lower between the atoms, on top of the face, or where a neighbour has filled the site, none of which is sought here, and nor is any barrier.", "known_errors": ["Our check against measurements, mostly quoted ones, had only lone atoms in pure metals, with no halogen and only two on a lattice site. It added the interstitials' zero-point energies. For the deepest H's energy against the enthalpy of solution in the bulk, in 14 cases (H), rev-vdW-DF2 was off by a mean 0.11 eV (24% of their mean size), and by 21% in the changes between them, which met our mark. The first figure is 42% in RPBE, 52% in BEEF-vdW and 23% in r²SCAN+rVV10. For the face's state against the deepest, beside the enthalpy of segregation, in 15 cases (C, S, Si and H), rev-vdW-DF2 was off by a mean 0.29 eV (23% of their mean size), and by 56% in the changes between them, which missed our mark. The first figure is 25% in RPBE, 25% in BEEF-vdW and 30% in r²SCAN+rVV10. Those on a lattice site were off by 0.70 eV (50%) and 0.75 eV (79%), against measurements that we had marked beforehand as weak.", "In random samples, the differences between a case's states and tops moved by a mean 0.01 eV (1% of their mean size) and at most 0.10 eV, in 174 cases, with two more k-points each way in rev-vdW-DF2. Lone atoms' formation energies then moved by a mean 0.01 eV (1% of their mean size) and at most 0.14 eV, in 171 cases. The Bader charges' grid wasn't tested.", "Our DFT code, a second code with its own datasets, differed on the energies between states and tops by a mean 0.02 eV (1% of their mean size) and at most 0.14 eV, in 122 cases, and in r²SCAN+rVV10 by a mean 0.02 eV (1% of their mean size) and at most 0.15 eV, in 122 cases. It didn't repeat the formation energies.", "On lattice sites, a larger slab moved those differences in rev-vdW-DF2 by a mean 0.11 eV (13% of their mean size) and at most 0.53 eV, in 18 cases, and the formation energies by a mean 0.09 eV (5% of their mean size) and at most 0.59 eV, in 20 cases.", "Between the atoms, a larger slab moved those differences in rev-vdW-DF2 by a mean 0.08 eV (4% of their mean size) and at most 0.37 eV, in 9 cases, and the formation energies by a mean 0.05 eV (4% of their mean size) and at most 0.20 eV, in 9 cases.", "With three times the starts, on the same potential, 1 of 119 states and 1 of 15 tops were new or over 0.05 eV lower."], "sites": [{"site_under_the_outermost_atoms_Å": 0.0, "the_guest_lies": "in the site", "formation_energy_eV": {"rev-vdW-DF2": -0.84, "RPBE": -0.89, "BEEF-vdW": -0.88, "r²SCAN+rVV10": -0.94, "range": "0.10 eV, 11% of their mean size", "signs": "agree"}, "energy_over_that_at_4.7_Å_eV": {"rev-vdW-DF2": 0.55, "RPBE": 0.42, "BEEF-vdW": 0.44, "r²SCAN+rVV10": 0.41, "range": "0.14 eV, 31% of their mean size", "signs": "agree"}, "in_rev-vdW-DF2": {"move_off_the_site_Å": 0.02, "height_over_the_clean_face's_outermost_atoms_Å": 0.02, "nearest_neighbours_Å": {"Al": [2.86, 2.86, 2.86, 2.87, 2.87, 2.87, 2.89, 2.89, 2.89]}, "bader_charge_e": 0.73, "largest_move_of_a_film_atom_Å": 0.06, "it_and_its_neighbours_Å": "Zr 0.00 0.00 0.02; Al -0.53 -2.81 -0.03; Al -2.16 1.87 -0.03; Al 2.70 0.94 -0.03; Al -2.70 -0.97 -0.04; Al 2.19 -1.86 -0.04; Al 0.51 2.83 -0.04; Al 0.53 -1.53 -2.37; Al -1.60 0.31 -2.37; Al 1.06 1.23 -2.37"}}, {"site_under_the_outermost_atoms_Å": 2.4, "the_guest_lies": "in the site", "formation_energy_eV": {"rev-vdW-DF2": -1.13, "RPBE": -1.06, "BEEF-vdW": -1.08, "r²SCAN+rVV10": -1.11, "range": "0.07 eV, 6% of their mean size", "signs": "agree"}, "energy_over_that_at_4.7_Å_eV": {"rev-vdW-DF2": 0.25, "RPBE": 0.25, "BEEF-vdW": 0.24, "r²SCAN+rVV10": 0.23, "range": "0.02 eV, 8% of their mean size", "signs": "agree"}, "in_rev-vdW-DF2": {"move_off_the_site_Å": 0.06, "height_over_the_clean_face's_outermost_atoms_Å": -2.33, "nearest_neighbours_Å": {"Al": [2.87, 2.87, 2.87, 2.88, 2.88, 2.88, 2.92, 2.92, 2.93, 2.97, 2.97, 2.97]}, "bader_charge_e": 0.68, "largest_move_of_a_film_atom_Å": 0.13, "it_and_its_neighbours_Å": "Zr 0.00 0.00 -2.33; Al 2.17 -1.87 -2.40; Al 0.54 2.82 -2.41; Al -2.71 -0.94 -2.41; Al -0.55 -2.82 -2.35; Al -2.17 1.89 -2.35; Al 2.72 0.93 -2.36; Al -1.63 0.34 -4.74; Al 0.52 -1.58 -4.74; Al 1.11 1.24 -4.74; Al 1.63 -0.31 0.12; Al -0.56 1.56 0.12; Al -1.08 -1.27 0.12"}}, {"site_under_the_outermost_atoms_Å": 4.7, "the_guest_lies": "in the site", "formation_energy_eV": {"rev-vdW-DF2": -1.39, "RPBE": -1.31, "BEEF-vdW": -1.32, "r²SCAN+rVV10": -1.35, "range": "0.08 eV, 6% of their mean size", "signs": "agree"}, "in_rev-vdW-DF2": {"move_off_the_site_Å": 0.05, "height_over_the_clean_face's_outermost_atoms_Å": -4.75, "nearest_neighbours_Å": {"Al": [2.88, 2.88, 2.88, 2.88, 2.88, 2.89, 2.89, 2.89, 2.89, 2.9, 2.91, 2.91]}, "bader_charge_e": 0.67, "largest_move_of_a_film_atom_Å": 0.06, "it_and_its_neighbours_Å": "Zr 0.00 0.00 -4.75; Al -0.55 -2.83 -4.69; Al 2.72 0.94 -4.69; Al -2.18 1.89 -4.69; Al -2.73 -0.93 -4.73; Al 2.18 -1.89 -4.73; Al 0.56 2.83 -4.73; Al 1.60 -0.33 -2.36; Al -0.52 1.55 -2.36; Al -1.09 -1.22 -2.36; Al 1.10 1.25 -7.13; Al -1.63 0.32 -7.13; Al 0.53 -1.58 -7.13"}}], "run_times": ["rev-vdW-DF2 single points on a crystal at several volumes in VASP, 2 runs (1 to 2 atoms): 289 to 364 s each on 16 vCPUs (AMD EPYC, Intel Xeon).", "RPBE single points on a crystal at several volumes in VASP, 2 runs (1 to 2 atoms): 19 to 52 s each on 16 vCPUs (AMD EPYC, Intel Xeon).", "BEEF-vdW single points on a crystal at several volumes in VASP, 2 runs (1 to 2 atoms): 347 to 356 s each on 16 vCPUs (AMD EPYC, Intel Xeon).", "r²SCAN+rVV10 single points on a crystal at several volumes in VASP, 2 runs (1 to 2 atoms): 100 to 272 s each on 16 vCPUs (AMD EPYC).", "a search with the learned potential PET-MAD, 4 runs (42 atoms): 37 to 40 s each on 16 vCPUs (AMD EPYC, Intel Xeon).", "rev-vdW-DF2 relaxation of a slab in VASP, with the learned potential PET-MAD choosing the steps, 5 runs (42 atoms): 251 to 358 s each on 16 vCPUs (AMD EPYC, Intel Xeon).", "rev-vdW-DF2 single point on a slab in VASP, with Bader's charges by critic2, 4 runs (42 atoms): 283 to 585 s each on 16 vCPUs (AMD EPYC, Intel Xeon).", "RPBE, BEEF-vdW and r²SCAN+rVV10 single points on a slab in VASP, 4 runs (42 atoms): 1,028 to 2,259 s each on 16 vCPUs (AMD EPYC).", "rev-vdW-DF2 test for spin in VASP, 4 runs (42 atoms): 361 to 434 s each on 16 vCPUs (AMD EPYC)."]}